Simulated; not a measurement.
{"formula": "HfMnSi", "space_group": "Pnma", "property": "plasma frequency and Fermi velocity", "method": {"name": "r²SCAN", "program": "The DFT code and BoltzTraP2 26.3.1", "known_error": "In our tests on 28 metals, its plasma frequencies missed the measured ones by 13% in the median and were mostly too high, most of all in the magnets Fe and FeSn, at 1.7 and 2.6 times the measured."}, "notes": ["BoltzTraP2 interpolated the bands from 9360 irreducible k-points. The sums over the Fermi surface are at 300 K, without spin–orbit coupling. The plasma frequency is Drude's, unscreened. All electrons are taken to have one mean free path λ, which isn't calculated. Correlations that make electrons heavier are left out.", "These are the figures of the magnetic order that is given, and can change much with that order.", "The remaining notes are on the crystal's structure and ground state.", "r²SCAN can give a metal moments that are too large, or that the real one lacks, and can choose the wrong order.", "r²SCAN's large moments on Mn made several metals' volumes over 5% too large in our tests."], "caution": "Some of these results are doubtful; see the notes after them.", "values": {"plasma_frequency_eV": 1.15, "rms_fermi_velocity_1e5_m_per_s": 1.83, "resistivity_times_mean_free_path_1e-16_ohm_m2": 73.2, "lowest_plasma_frequency_eV": 0.98, "highest_plasma_frequency_eV": 1.35, "resistivity_times_mean_free_path_along_best_axis_1e-16_ohm_m2": 59.9, "resistivity_times_mean_free_path_along_worst_axis_1e-16_ohm_m2": 101}, "structure": {"cell": {"a": 6.454, "b": 3.815, "c": 7.618}, "sites": [["Hf", "4c", 0.0243, 0.25, 0.1767], ["Mn", "4c", 0.1464, 0.25, 0.5607], ["Si", "4c", 0.2705, 0.25, 0.8728]], "relaxed_in": "r²SCAN", "starting_structure": "a calculated one from the Materials Project"}, "ground_state": {"method": "r²SCAN", "program": "dft", "energy_above_hull_meV_per_atom": 0, "magnetic_order": "antiferromagnetic"}, "notes_on_the_results": {"notes": ["The plasma frequency is 1.35 eV along a, 1.08 along b and 0.98 along c, with a root mean square of 1.15.", "The resistivity times λ is 59.9 × 10⁻¹⁶ Ω m² along a, 69.5 along b and 101 along c, with a harmonic mean of 73.2.", "In this method it has few carriers, whose number rests on a slight overlap of the bands, so these figures are only rough.", "The remaining notes are on the crystal's structure and ground state.", "Against the structure on which the magnetic orders were first compared, the lowest one's relaxation strains the crystal by up to 2.1% and shifts atoms by up to 0.08 Å."]}, "run_times": {"this_property": ["r²SCAN single point with band energies, 28 runs (12 atoms, 480 k-points, spin-polarised): from 73 s (bands at 84 k-points) to 3.7 min (bands at 720 k-points) on 16 vCPUs (AMD EPYC), summing to 78 min.", "BoltzTraP2, band interpolation and Boltzmann transport, 4 runs (12 atoms, 12 bands): from 3 s (84 irreducible k-points) to 10 s (1,232 irreducible k-points) on 4 vCPUs (AMD EPYC), summing to 22 s.", "BoltzTraP2, band interpolation and Boltzmann transport, 2 runs (12 atoms, 12 bands): 38 s (3,312 irreducible k-points) and 7.2 min (9,360 irreducible k-points) on 32 vCPUs (AMD EPYC).", "Together these used 25 vCPU-hours."]}}